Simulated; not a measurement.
{"formula": "Ba2BiSbO6", "space_group": "R-3", "property": "surface energy and band edges", "of": {"face": "(1 0 -1 1)", "termination": "half a plane of Bi, with O at 1.11 Å beneath it as cut"}, "method": {"name": "r²SCAN on a slab, with HSE06 for the band edges that are marked so", "program": "dft", "known_error": "In our tests on ten faces, ionisation energies were on average 0.4 eV off in HSE06 and 0.8 in r²SCAN, and up to 1.1 and 1.7 too low (MgO), and seven faces' affinities 0.3 and 0.4 eV off on average, and up to 0.9 and 1.2; the surface energy is untested."}, "notes": ["The band edges are the crystal's own, and leave out the face's states in the gap.", "The cut leaves half of one plane on each side, and a face that ends in a whole plane can have very different values.", "The cut breaks 18.9 Ba–O (2.77 to 3.32 Å) and 9.5 Bi–O (2.32 Å) bonds per nm², for the two new faces together.", "The slab is bare and stoichiometric. A learned potential (PET-OMat) chose its cut and starting positions, from which r²SCAN relaxed it, with its middle held. A reconstruction may have been missed.", "The remaining notes are on the crystal's structure and ground state.", "With spin–orbit coupling a gap in r²SCAN is usually too narrow, so it needn't be nearer the real one than the gap without."], "caution": "Some of these results are doubtful; see the notes after them.", "values": {"surface_energy_J_per_m2": 0.78, "ionisation_energy_eV": 3.48, "electron_affinity_eV": 1.14, "ionisation_energy_hse06_eV": 3.78, "electron_affinity_hse06_eV": 0.92, "gap_at_face_eV": 2.12, "empty_surface_states_below_conduction_bottom_eV": 0.22, "tensile_surface_stress_averaged_over_directions_N_per_m": 1.0, "outer_atoms_move_out_from_slab_middle_A": {"Bi": -0.2}}, "structure": {"cell": {"a": 6.08, "c": 14.73}, "sites": [["Ba", "6c", 0, 0, 0.251], ["Bi", "3a", 0, 0, 0], ["Sb", "3b", 0, 0, 0.5], ["O", "18f", 0.027, 0.4679, 0.2448]], "relaxed_in": "r²SCAN", "starting_structure": "a measured one from the Crystallography Open Database", "slab": {"atoms": 100, "thickness_A": 24.8, "surface_cell": {"a": 6.08, "b": 10.43, "gamma": 90.0}}}, "ground_state": {"method": "r²SCAN", "program": "dft", "energy_above_hull_meV_per_atom": 0, "magnetic_order": "none"}, "notes_on_the_results": {"notes": ["The lowest of the face's empty states lies only 1.35 eV under the vacuum level, and so may reach well outside the face.", "The surface stress isn't converged with thickness: a thinner slab gives 0.8 N/m.", "The values leave out spin–orbit coupling, which takes the crystal's gap from 2.34 to 2.07 eV, and can move both band edges.", "The remaining notes are on the crystal's structure and ground state.", "Without spin–orbit coupling, a wide gap in r²SCAN of an oxide of Bi is typically within about 10% of the measured edge of absorption."]}, "run_times": {"this_property": ["The learned potential PET-OMat, first guess at the structure, which DFT may not use (10 atoms): 13 s on 4 vCPUs (AMD EPYC).", "The learned potential PET-OMat, screening and relaxations of candidate slabs, 4 runs (at most 128 atoms): from 1.8 min (1 face) to 6.5 min (12 faces) on 16 vCPUs, summing to 13 min.", "r²SCAN relaxation in a fixed cell, 5 runs (6 k-points, cell with vacuum): from 29 s (40 atoms, 7 steps) to 2.8 min (100 atoms, 10 steps) on 16 vCPUs (Intel Xeon), summing to 5.7 min.", "r²SCAN single point, 6 runs (cell with vacuum): from 19 s (40 atoms, 12 k-points) to 2.6 min (100 atoms, 8 k-points) on 16 vCPUs (Intel Xeon), summing to 5.7 min.", "r²SCAN single point, 4 runs: from 15 s (10 atoms, 96 k-points) to 40 s (40 atoms, 4 k-points, cell with vacuum) on 4 vCPUs (Intel Xeon), summing to 91 s.", "r²SCAN single point with band energies, 2 runs (cell with vacuum): 2.1 min (60 atoms, 12 k-points, bands at 20 k-points) and 3.1 min (100 atoms, 8 k-points, bands at 17 k-points) on 16 vCPUs (Intel Xeon).", "r²SCAN single point with band energies, 2 runs (10 atoms, bands at 1 k-point): 7 s (4×4×4 k-mesh) and 12 s (50 k-points) on 4 vCPUs (Intel Xeon).", "HSE06 single point with band energies (10 atoms, 4×4×4 k-mesh, bands at 2 k-points): 12 s on 16 vCPUs (AMD EPYC).", "HSE06 single point, 2 runs (4 k-points, cell with vacuum): 67 s (40 atoms) and 92 s (60 atoms) on 16 vCPUs (Intel Xeon).", "Together these used 8.7 vCPU-hours.", "These runs were for 3 cuts of its faces together."]}}